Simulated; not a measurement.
{"formula": "La2IrAl8", "space_group": "P4/mmm", "property": "optical response and colour of a metal", "method": {"name": "r²SCAN", "program": "dft", "known_error": "In our tests on 21 metals, its reflectance near 633 nm missed the measured one by 4 percentage points in the median, but by 19 to 28 in copper, TiN and AuAl₂, and in an earlier test by 38 in VN."}, "notes": ["The spectrum is that of independent particles, without local fields or spin–orbit coupling. The free electrons' damping isn't calculated, but taken as 0.1 eV. The transitions between bands are smeared by 0.1 eV, and their lifetimes, which would smooth peaks and dips, are left out.", "A reflectance is a flat surface's at normal incidence, and the colour is that of its mirror reflection in daylight. They and ε are means over polarisations. The film is free-standing and has that mean ε, and the sunlight is AM1.5G. The sphere is far smaller than the wavelength, and a value for a range is a mean over photon energy.", "r²SCAN misplaces the f levels of La, so the transitions from or to them are unreliable.", "The lowest plasmon is taken as the first energy at which ε₁ rises through zero with an ε₂ under 2, or under 5 if that zero is sharp. The strongest peak of energy loss can lie far higher. Over 8 eV ε₁ often grazes zero, so the plasmon can be many eV wide, and another zero could have counted. Its energy hasn't been tested against measurement."], "structure": {"cell": {"a": 4.386, "c": 11.588}, "sites": [["La", "2g", 0, 0, 0.3053], ["Ir", "1a", 0, 0, 0], ["Al", "2e", 0, 0.5, 0.5], ["Al", "2h", 0.5, 0.5, 0.2987], ["Al", "4i", 0, 0.5, 0.1145]], "relaxed_in": "r²SCAN", "starting_structure": "a guess, made by putting other elements into another crystal's structure, and relaxing or resizing it with learned potentials"}, "values": {"unscreened_plasma_energy_of_free_electrons_eV": 4.58, "least_unscreened_plasma_energy_over_polarisations_eV": 3.04, "polarisation_of_plasmon_and_onset": "across c", "lowest_plasmon_eV": 14.69, "interband_onset_eV": null, "reflectance_percent": {"450 nm": 59, "550 nm": 61, "633 nm": 57, "650 nm": 57}, "permittivity_at_633_nm": {"ε1": -0.52, "ε2": 24}, "interband_ε2": {"0.5 eV": 30, "0.75 eV": 19, "1 eV": 25, "1.25 eV": 35, "1.5 eV": 29, "2 eV": 23, "3 eV": 14, "5 eV": 8.0}, "plasmonic_quality_−ε1/ε2_at_633_nm": 0.02, "colour_CIELAB": {"L*": 82, "a*": -2, "b*": 1, "C*": 3}, "sunlight_absorbed_by_an_opaque_piece_percent": 40, "daylight_through_a_10_nm_film_percent": 18, "width_of_hyperbolic_range_eV": 0.0, "absorption_of_a_small_sphere_in_water_um2_per_um3": {"400 to 700 nm": 14, "700 to 1350 nm": 4.4}, "mean_interband_ε2_from_800_to_2500_nm": 27}, "ground_state": {"method": "r²SCAN", "program": "dft", "energy_above_hull_meV_per_atom": 115, "magnetic_order": "none"}, "notes_on_the_results": {"notes": ["The free electrons' plasma energy is 4.58 eV (5.2 across c and 3.0 along c). The plasmon is given for light polarised across c, where the crystal conducts best. That polarisation's ε₁ first rises through zero at 0.94 eV, but with an ε₂ of 24 that is too damped to count as a plasmon. The lowest zero that is sharp, or has little loss, is the plasmon at 14.69 eV.", "Up to 8 eV, the mean ε₂ of the transitions between bands has local peaks of 35 at 1.2 eV and 10 at 5.6 eV. For light polarised across c, the ε₂ of the transitions between bands is already over 1 at 0.3 eV, the lowest energy that is looked at, so no onset is given. A clear window, in which it stays under 1 just above the plasmon, is looked for only where the plasmon lies under 5 eV.", "At 633 nm, by axis, ε is −5.8 + 27i across c and 10 + 19i along c. Depending on the polarisation, it reflects 62% across c and 47% along c, a contrast of 15 points.", "The absorption of a small sphere of it in water has no strong, clear peak between 0.5 and 5 eV, but rises to 57 μm² per μm³ by 5 eV. The sphere's plasmon needs ε₁ near −3.5 and a small ε₂.", "From 1.61 eV to 2.49 eV, ε₁ is negative for one polarisation and positive for another, and that is the widest of several such stretches. But to count as hyperbolic it has to be larger in size than ε₂ in both, and no such range is 0.05 eV wide. Within that stretch it comes nearest at 2.22 eV, where ε is −8.2 + 21i across c and 12 + 30i along c."]}, "run_times": {"this_property": ["r²SCAN single point with independent-particle optics (11 atoms, 256 k-points, 128-point k-mesh for the optics, 127 bands, k·p interpolation between the k-points): 94 s on 4 vCPUs (Intel Xeon)."]}}